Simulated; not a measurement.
{"material": "Ti on CdTe(001)", "family": "semiconductors under one contact", "design": {"semiconductor": "CdTe", "face": "(001)", "contact": "Ti"}, "name": "Ti on CdTe(001)", "semiconductor": "CdTe", "semiconductor_face": "(001)", "contact": "Ti", "contact_structure": "hcp", "contact_space_group": "P6_3/mmc", "spin": "none, so any magnetic order is left out", "terminating_element": null, "segregated_element": null, "method": "Periodic cells of alternating semiconductor and contact, each with two interfaces and its own orientation of the contact, which takes the strain. The learned potential PET-MAD chose each cell's endings and arrangement. Our DFT code then relaxed all but the semiconductor's middle in r²SCAN (PAW, 480 eV). A barrier joins r²SCAN's Fermi level to the bulk's HSE06 band edges through the electrostatic potential in that middle, with spin–orbit coupling in the valence edge. It and the interface energy are means of the cell's two interfaces. The interface energy is against the bulk semiconductor and the strained contact, whose strain energy is the learned potential's, at the chemical potentials given, and against the pure element for any added atoms. A relaxation has settled once its forces are under 0.12 eV/Å and the next step promises under 0.03 eV, or once they are under 0.35 eV/Å and two steps have gained under 0.03 eV.", "check_against_measurements": {"summary": "The calculated electron barriers were compared with 84 published values, for cleanly laid metals and a few silicides on 16 semiconductors, and their difference between two semiconductors under one contact was 0.42 eV off (root mean square), or 0.38 eV without two partly finished cases. Diamond, SiC, GaN and ZnO were then set aside, as their barriers had been 0.6 to 1.2 eV off in separate checks of changing the contact, and on the other eleven it was 0.30 eV off, against 0.58 eV for predicting none, with barriers that were 0.16 eV too low on average, and nearly 0.4 eV on ZnS, ZnTe and CdTe. The difference between two contacts on one III–V crystal was worse than predicting none, and so was that between two nitrides or other such compounds on Si or Ge. On Ge, counting a later comparison, six of the seven contacts that were calculated under 0.35 eV measure 0.49 to 0.60. The ordered alloys, InAs, GaSb, AlSb, AlP, BP, BAs, BeTe, CdSe, the polar faces of CdS, compound contacts on any of these but Si and Ge, hole barriers, interface energies and the effect of changing the face are unchecked.", "properties": {"electron barrier": {"bar": "missed, with an error in a change of 0.42 eV, against a bar of 0.40 and 1.50 for predicting no change, once two partly finished cases are counted", "least_change_taken_as_resolved": "0.45 eV"}}, "failed": {"a barrier's change between two contacts on one III–V crystal": "an error in a change of 0.22 eV, against a bar of 0.40 and 0.17 for predicting no change", "a barrier's change between two nitrides or other such compounds on Si or Ge": "an error in a change of 0.36 eV, against a bar of 0.40 and 0.26 for predicting no change"}}, "notes": ["every interface is clean and at 0 K; the search lets the outer 3 to 4 Å of each crystal mix, which for a reactive metal can take up most or all of the contact, as that may be only 11 Å thick", "the search is short and can miss the lowest arrangement, and the barriers have no image lowering or band bending", "the k-mesh is shifted to leave out the zone's centre, so states at a band's very edge aren't sampled; a negative barrier means that the Fermi level lies in the band, and its size is rough", "VASP supplied the band edges' small steps from the k-mesh to the true extrema, and the spin–orbit shift"], "caution": "Some of these results are doubtful; see the notes after them.", "electron_barrier_eV": 0.26, "hole_barrier_eV": 0.99, "hse06_band_gap_eV": 1.24, "interface_energy_J_per_m2": 0.11, "values_are": "means over the cells", "cells_without_a_result": 0, "barrier_standard_error_eV": 0.15, "barrier_standard_error_is": "from the difference between a cell's two interfaces", "chemical_potentials_against_the_elements_eV": {"Cd": -0.57, "Te": -0.57, "Ti": 0.0}, "cells": [{"contact_face": "(0001)", "contact_strains_percent": [-0.0, -3.8], "area_angstrom2": 107.6, "formula": "Cd35Te43Ti101", "electron_barrier_eV": 0.3, "hole_barrier_eV": 0.94, "interface_energy_J_per_m2": 0.13, "rough_electron_barriers_at_the_semiconductors_upper_and_lower_faces_from_the_field_in_its_middle_eV": [0.38, 0.22], "k_mesh": [4, 4, 1], "largest_force_eV_per_angstrom": 0.097, "relaxation_settled": true, "thickest_mixed_layer_angstrom": 0.3, "contact_atoms": 101, "contact_atoms_over_3.6_angstrom_from_the_semiconductors": 67, "structure_from_the_learned_potential": {"lattice_angstrom": [[4.639, 9.278, 0.0], [-9.278, 4.639, 0.0], [2.867, -1.904, 40.99]], "species": ["Ti", "Ti", "Ti", "Ti", "Ti", "Ti", "Ti", "Ti", "Ti", "Ti", "Ti", "Ti", "Ti", "Ti", "Ti", "Ti", "Ti", "Ti", "Ti", "Ti", "Ti", "Ti", "Te", "Ti", "Ti", "Ti", "Ti", "Ti", "Ti", "Ti", "Te", "Te", "Te", "Te", "Te", "Te", "Cd", "Cd", "Cd", "Cd", "Cd", "Te", "Te", "Te", "Te", "Te", "Cd", "Cd", "Cd", "Cd", "Cd", "Te", "Te", "Te", "Te", "Te", "Cd", "Cd", "Cd", "Cd", "Cd", "Te", "Te", "Te", "Te", "Te", "Cd", "Cd", "Cd", "Cd", "Cd", "Te", "Te", "Te", "Te", "Te", "Cd", "Cd", "Cd", "Cd", "Cd", "Te", "Te", "Te", "Te", "Te", "Cd", "Cd", "Cd", "Cd", "Cd", "Te", "Te", "Te", "Te", "Te", "Cd", "Cd", "Cd", "Cd", "Cd", "Te", "Te", "Te", "Te", "Te", "Ti", "Ti", "Ti", "Ti", "Ti", "Ti", "Te", "Ti", "Ti", "Ti", "Ti", "Ti", "Ti", "Ti", "Ti", "Ti", "Ti", "Ti", "Ti", "Ti", "Ti", "Ti", "Ti", "Ti", "Ti", "Ti", "Ti", "Ti", "Ti", "Ti", "Ti", "Ti", "Ti", "Ti", "Ti", "Ti", "Ti", "Ti", "Ti", "Ti", "Ti", "Ti", "Ti", "Ti", "Ti", "Ti", "Ti", "Ti", "Ti", "Ti", "Ti", "Ti", "Ti", "Ti", "Ti", "Ti", "Ti", "Ti", "Ti", "Ti", "Ti", "Ti", "Ti", "Ti", "Ti", "Ti", "Ti", "Ti", "Ti", "Ti", "Ti", "Ti", "Ti"], "cartesian_positions_angstrom": [[-3.55, 3.637, -16.296], [-5.742, 5.524, -16.144], [-3.075, 6.632, -16.094], [-0.757, 4.614, -16.066], [1.264, 2.655, -16.046], [-5.275, 8.334, -15.97], [-1.883, 12.073, -16.064], [-4.63, 11.05, -15.948], [-8.676, 4.548, -15.966], [-1.534, 1.796, -15.923], [-0.376, 7.333, -15.868], [2.529, 8.316, -15.864], [0.318, 10.331, -15.774], [1.86, 5.542, -15.766], [-2.351, 9.362, -15.709], [-5.021, 3.79, -14.129], [-2.499, 4.927, -14.106], [-7.244, 5.533, -13.846], [0.804, 8.494, -13.713], [-0.338, 3.052, -13.77], [-3.441, 12.119, -13.739], [-6.982, 8.319, -13.62], [-4.66, 6.661, -13.65], [-4.155, 9.446, -13.532], [3.07, 6.729, -13.546], [3.777, 9.532, -13.548], [-3.027, 2.257, -13.469], [-1.896, 7.601, -13.459], [0.26, 5.722, -13.388], [-1.21, 10.409, -13.31], [-6.218, 3.546, -11.73], [0.849, 1.821, -11.693], [-1.852, 4.376, -11.566], [1.845, 9.706, -11.418], [2.458, 5.16, -11.31], [-2.602, 9.154, -11.218], [-4.789, 12.472, -11.105], [-0.094, 7.53, -11.037], [-4.356, 4.357, -9.585], [-4.692, 9.248, -9.254], [0.086, 4.463, -9.206], [-4.582, 11.824, -8.276], [-0.005, 7.046, -8.229], [-4.706, 6.743, -8.122], [0.082, 11.245, -8.25], [-0.07, 1.981, -8.14], [2.38, 6.994, -6.569], [-2.352, 2.333, -6.535], [-2.324, 6.959, -6.516], [-2.147, 11.64, -6.598], [-7.13, 6.946, -6.492], [2.32, 9.278, -4.92], [-2.32, 4.639, -4.92], [-2.32, 9.278, -4.92], [-6.959, 4.639, -4.92], [-6.959, 9.278, -4.92], [-4.639, 9.278, -3.28], [0.0, 0.0, -3.28], [0.0, 4.639, -3.28], [0.0, 9.278, -3.28], [-4.639, 4.639, -3.28], [-4.639, 11.598, -1.64], [0.0, 2.32, -1.64], [0.0, 6.959, -1.64], [0.0, 11.598, -1.64], [-4.639, 6.959, -1.64], [-2.32, 6.959, 0.0], [-2.32, 11.598, 0.0], [-6.959, 6.959, 0.0], [2.32, 6.959, 0.0], [-2.32, 2.32, 0.0], [-2.32, 9.278, 1.64], [-6.959, 4.639, 1.64], [-6.959, 9.278, 1.64], [2.32, 9.278, 1.64], [-2.32, 4.639, 1.64], [0.0, 4.639, 3.28], [0.0, 9.278, 3.28], [-4.639, 4.639, 3.28], [-4.639, 9.278, 3.28], [0.0, 0.0, 3.28], [0.0, 6.959, 4.92], [0.0, 11.598, 4.92], [-4.639, 6.959, 4.92], [-4.639, 11.598, 4.92], [0.0, 2.32, 4.92], [-6.948, 7.186, 6.499], [2.294, 6.961, 6.578], [-2.341, 2.253, 6.632], [-2.325, 6.736, 6.519], [-2.282, 11.648, 6.528], [1.969, 4.674, 8.257], [-2.025, 4.579, 8.204], [2.007, 9.232, 8.282], [-2.174, 9.185, 8.064], [-6.704, 4.775, 8.158], [4.608, 9.15, 8.877], [-4.738, 9.447, 8.991], [-1.464, 8.829, 10.755], [-2.835, 5.09, 10.782], [-5.979, 4.859, 10.903], [0.228, 11.488, 10.968], [-4.32, 11.692, 11.066], [0.38, 5.823, 11.487], [-5.628, 8.304, 12.079], [-0.014, 2.302, 12.058], [-2.517, 1.935, 13.036], [-2.541, 12.322, 13.13], [-4.87, 13.681, 13.076], [-3.254, 9.522, 13.005], [-1.088, 7.432, 13.236], [-4.49, 3.957, 13.216], [1.632, 8.56, 13.219], [-3.742, 6.531, 13.138], [-5.951, 10.961, 13.299], [-0.639, 10.235, 13.277], [-1.482, 4.614, 13.344], [-6.875, 6.057, 13.408], [1.39, 4.265, 13.614], [-0.485, 2.013, 14.984], [-3.948, 11.076, 15.303], [-4.873, 8.365, 14.971], [-7.902, 4.574, 15.472], [-2.874, 3.574, 15.439], [-1.098, 11.927, 15.473], [-2.395, 6.356, 15.494], [0.501, 7.305, 15.52], [-5.142, 5.515, 15.49], [-1.891, 9.077, 15.45], [3.264, 8.357, 15.556], [1.054, 10.123, 15.544], [-0.24, 4.646, 15.779], [-7.272, 7.342, 15.805], [-6.674, 10.189, 15.823], [-5.462, 11.387, 17.968], [-6.106, 8.517, 17.962], [-6.74, 5.652, 18.022], [-2.755, 12.178, 17.851], [1.588, 8.485, 17.854], [0.96, 5.76, 18.018], [0.298, 2.938, 17.907], [-4.895, 14.142, 17.848], [-0.605, 10.339, 17.846], [-1.182, 7.558, 17.878], [-1.922, 4.834, 17.975], [-2.382, 2.005, 17.787], [-3.439, 9.431, 17.778], [-4.003, 6.728, 17.845], [-4.592, 3.826, 17.85], [-6.667, 10.14, 20.341], [-7.296, 7.352, 20.276], [-7.937, 4.504, 20.24], [-3.89, 11.03, 20.295], [0.413, 7.38, 20.31], [-0.197, 4.574, 20.287], [-0.788, 1.769, 20.198], [3.189, 8.278, 20.302], [-1.768, 9.195, 20.23], [-2.361, 6.449, 20.282], [-2.972, 3.594, 20.213], [1.037, 10.122, 20.201], [-4.515, 8.273, 20.257], [-5.074, 5.483, 20.235], [-1.123, 11.99, 20.217], [-5.519, 11.317, 22.705], [-6.106, 8.541, 22.669], [-6.803, 5.703, 22.596], [-2.73, 12.206, 22.633], [1.604, 8.526, 22.689], [0.991, 5.784, 22.65], [0.38, 3.019, 22.56], [-4.875, 14.03, 22.595], [-0.597, 10.346, 22.563], [-1.159, 7.564, 22.706], [-1.851, 4.821, 22.604], [-2.444, 1.996, 22.502], [-3.358, 9.413, 22.672], [-4.003, 6.686, 22.663], [-4.6, 3.832, 22.573]]}, "structure_relaxed_in_r2scan": {"lattice_angstrom": [[4.639, 9.278, 0.0], [-9.278, 4.639, 0.0], [2.965, -1.813, 40.959]], "species": ["Ti", "Ti", "Ti", "Ti", "Ti", "Ti", "Ti", "Ti", "Ti", "Ti", "Ti", "Ti", "Ti", "Ti", "Ti", "Ti", "Ti", "Ti", "Ti", "Ti", "Ti", "Ti", "Te", "Ti", "Ti", "Ti", "Ti", "Ti", "Ti", "Ti", "Te", "Te", "Te", "Te", "Te", "Te", "Cd", "Cd", "Cd", "Cd", "Cd", "Te", "Te", "Te", "Te", "Te", "Cd", "Cd", "Cd", "Cd", "Cd", "Te", "Te", "Te", "Te", "Te", "Cd", "Cd", "Cd", "Cd", "Cd", "Te", "Te", "Te", "Te", "Te", "Cd", "Cd", "Cd", "Cd", "Cd", "Te", "Te", "Te", "Te", "Te", "Cd", "Cd", "Cd", "Cd", "Cd", "Te", "Te", "Te", "Te", "Te", "Cd", "Cd", "Cd", "Cd", "Cd", "Te", "Te", "Te", "Te", "Te", "Cd", "Cd", "Cd", "Cd", "Cd", "Te", "Te", "Te", "Te", "Te", "Ti", "Ti", "Ti", "Ti", "Ti", "Ti", "Te", "Ti", "Ti", "Ti", "Ti", "Ti", "Ti", "Ti", "Ti", "Ti", "Ti", "Ti", "Ti", "Ti", "Ti", "Ti", "Ti", "Ti", "Ti", "Ti", "Ti", "Ti", "Ti", "Ti", "Ti", "Ti", "Ti", "Ti", "Ti", "Ti", "Ti", "Ti", "Ti", "Ti", "Ti", "Ti", "Ti", "Ti", "Ti", "Ti", "Ti", "Ti", "Ti", "Ti", "Ti", "Ti", "Ti", "Ti", "Ti", "Ti", "Ti", "Ti", "Ti", "Ti", "Ti", "Ti", "Ti", "Ti", "Ti", "Ti", "Ti", "Ti", "Ti", "Ti", "Ti", "Ti", "Ti"], "cartesian_positions_angstrom": [[-3.766, 3.508, -16.312], [-5.709, 5.458, -16.08], [-3.123, 6.649, -16.019], [-0.752, 4.531, -16.011], [1.193, 2.588, -16.047], [-5.361, 8.216, -16.005], [-1.927, 12.014, -16.083], [-4.676, 10.946, -16.019], [-8.768, 4.457, -15.946], [-1.583, 1.791, -15.956], [-0.413, 7.248, -15.908], [2.505, 8.255, -15.888], [0.272, 10.208, -15.844], [1.832, 5.508, -15.813], [-2.344, 9.254, -15.708], [-5.114, 3.708, -14.051], [-2.632, 4.766, -14.2], [-7.318, 5.479, -13.899], [0.766, 8.441, -13.74], [-0.381, 3.021, -13.738], [-3.51, 12.033, -13.786], [-7.038, 8.27, -13.678], [-4.708, 6.575, -13.587], [-4.152, 9.362, -13.546], [3.053, 6.724, -13.59], [3.707, 9.493, -13.582], [-3.09, 2.169, -13.622], [-1.917, 7.474, -13.422], [0.323, 5.714, -13.442], [-1.268, 10.308, -13.313], [-6.359, 3.442, -11.676], [0.872, 1.846, -11.695], [-1.819, 4.634, -11.609], [1.796, 9.762, -11.453], [2.514, 5.124, -11.359], [-2.612, 9.033, -11.214], [-4.856, 12.43, -11.145], [-0.026, 7.466, -11.091], [-4.324, 4.363, -9.701], [-4.69, 9.241, -9.263], [0.046, 4.48, -9.204], [-4.601, 11.819, -8.277], [0.003, 7.07, -8.23], [-4.72, 6.725, -8.148], [0.078, 11.286, -8.259], [-0.07, 1.992, -8.142], [2.369, 6.984, -6.58], [-2.364, 2.336, -6.548], [-2.343, 6.955, -6.546], [-2.161, 11.64, -6.619], [-7.128, 6.949, -6.504], [2.32, 9.278, -4.92], [-2.32, 4.639, -4.92], [-2.32, 9.278, -4.92], [-6.959, 4.639, -4.92], [-6.959, 9.278, -4.92], [-4.639, 9.278, -3.28], [0.0, 0.0, -3.28], [0.0, 4.639, -3.28], [0.0, 9.278, -3.28], [-4.639, 4.639, -3.28], [-4.639, 11.598, -1.64], [0.0, 2.32, -1.64], [0.0, 6.959, -1.64], [0.0, 11.598, -1.64], [-4.639, 6.959, -1.64], [-2.32, 6.959, 0.0], [-2.32, 11.598, 0.0], [-6.959, 6.959, 0.0], [2.32, 6.959, 0.0], [-2.32, 2.32, 0.0], [-2.32, 9.278, 1.64], [-6.959, 4.639, 1.64], [-6.959, 9.278, 1.64], [2.32, 9.278, 1.64], [-2.32, 4.639, 1.64], [0.0, 4.639, 3.28], [0.0, 9.278, 3.28], [-4.639, 4.639, 3.28], [-4.639, 9.278, 3.28], [0.0, 0.0, 3.28], [0.0, 6.959, 4.92], [0.0, 11.598, 4.92], [-4.639, 6.959, 4.92], [-4.639, 11.598, 4.92], [0.0, 2.32, 4.92], [-6.956, 7.192, 6.5], [2.296, 6.968, 6.59], [-2.348, 2.261, 6.647], [-2.331, 6.774, 6.552], [-2.289, 11.632, 6.547], [1.968, 4.682, 8.254], [-1.993, 4.585, 8.2], [1.984, 9.236, 8.288], [-2.164, 9.193, 8.142], [-6.753, 4.786, 8.146], [4.575, 9.15, 8.963], [-4.743, 9.416, 9.028], [-1.448, 8.73, 10.854], [-2.817, 5.002, 10.814], [-5.991, 4.97, 10.888], [0.117, 11.515, 11.036], [-4.299, 11.696, 11.09], [0.298, 5.817, 11.501], [-5.604, 8.368, 12.079], [0.003, 2.298, 12.116], [-2.528, 1.97, 13.074], [-2.422, 12.288, 13.091], [-4.8, 13.673, 13.098], [-3.195, 9.509, 13.086], [-1.028, 7.453, 13.352], [-4.492, 4.075, 13.196], [1.688, 8.575, 13.164], [-3.702, 6.607, 13.158], [-5.898, 10.984, 13.383], [-0.618, 10.244, 13.358], [-1.482, 4.611, 13.396], [-6.794, 6.097, 13.419], [1.425, 4.34, 13.647], [-0.445, 2.022, 15.021], [-3.831, 11.114, 15.301], [-4.786, 8.393, 15.047], [-7.823, 4.572, 15.462], [-2.865, 3.54, 15.445], [-1.011, 11.962, 15.469], [-2.362, 6.335, 15.531], [0.638, 7.222, 15.468], [-5.084, 5.53, 15.504], [-1.808, 9.099, 15.512], [3.324, 8.385, 15.564], [1.032, 10.023, 15.603], [-0.197, 4.641, 15.794], [-7.193, 7.33, 15.788], [-6.634, 10.183, 15.856], [-5.366, 11.38, 17.932], [-6.044, 8.495, 17.943], [-6.685, 5.666, 18.002], [-2.699, 12.182, 17.838], [1.67, 8.42, 17.884], [0.988, 5.717, 18.04], [0.352, 2.922, 17.885], [-4.857, 14.131, 17.845], [-0.554, 10.363, 17.899], [-1.108, 7.559, 17.885], [-1.847, 4.8, 17.973], [-2.318, 1.986, 17.739], [-3.373, 9.431, 17.816], [-3.925, 6.719, 17.848], [-4.519, 3.856, 17.838], [-6.599, 10.141, 20.299], [-7.273, 7.355, 20.272], [-7.906, 4.502, 20.199], [-3.821, 11.026, 20.269], [0.448, 7.355, 20.288], [-0.141, 4.53, 20.308], [-0.735, 1.788, 20.198], [3.246, 8.261, 20.299], [-1.723, 9.168, 20.191], [-2.299, 6.43, 20.257], [-2.964, 3.567, 20.192], [1.116, 10.086, 20.176], [-4.464, 8.256, 20.23], [-5.005, 5.483, 20.218], [-1.073, 12.021, 20.229], [-5.475, 11.293, 22.649], [-6.062, 8.518, 22.614], [-6.742, 5.689, 22.56], [-2.685, 12.216, 22.622], [1.642, 8.517, 22.696], [1.028, 5.769, 22.629], [0.453, 3.005, 22.665], [-4.835, 14.021, 22.54], [-0.554, 10.339, 22.511], [-1.111, 7.542, 22.683], [-1.805, 4.755, 22.563], [-2.443, 1.98, 22.438], [-3.314, 9.406, 22.624], [-3.954, 6.684, 22.624], [-4.536, 3.836, 22.576]]}}, {"contact_face": "(10-10)", "contact_strains_percent": [5.4, -0.0], "area_angstrom2": 86.1, "formula": "Cd28Te33Ti62", "electron_barrier_eV": 0.21, "hole_barrier_eV": 1.03, "interface_energy_J_per_m2": 0.08, "rough_electron_barriers_at_the_semiconductors_upper_and_lower_faces_from_the_field_in_its_middle_eV": [0.49, -0.07], "k_mesh": [4, 4, 1], "largest_force_eV_per_angstrom": 0.057, "relaxation_settled": true, "thickest_mixed_layer_angstrom": 1.6, "contact_atoms": 62, "contact_atoms_over_3.6_angstrom_from_the_semiconductors": 33, "structure_from_the_learned_potential": {"lattice_angstrom": [[9.278, 0.0, 0.0], [0.0, 9.278, 0.0], [0.697, 2.412, 36.978]], "species": ["Ti", "Ti", "Ti", "Ti", "Ti", "Ti", "Ti", "Ti", "Ti", "Ti", "Ti", "Ti", "Te", "Ti", "Ti", "Ti", "Ti", "Te", "Te", "Te", "Te", "Ti", "Ti", "Cd", "Cd", "Cd", "Cd", "Te", "Te", "Te", "Te", "Cd", "Cd", "Cd", "Cd", "Te", "Te", "Te", "Te", "Cd", "Cd", "Cd", "Cd", "Te", "Te", "Te", "Te", "Cd", "Cd", "Cd", "Cd", "Te", "Te", "Te", "Te", "Cd", "Cd", "Cd", "Cd", "Te", "Te", "Te", "Te", "Cd", "Cd", "Cd", "Cd", "Te", "Te", "Te", "Te", "Cd", "Cd", "Cd", "Cd", "Te", "Te", "Te", "Te", "Ti", "Ti", "Ti", "Ti", "Ti", "Ti", "Ti", "Ti", "Ti", "Ti", "Ti", "Ti", "Ti", "Ti", "Ti", "Ti", "Ti", "Ti", "Ti", "Ti", "Ti", "Ti", "Ti", "Ti", "Ti", "Ti", "Ti", "Ti", "Ti", "Ti", "Ti", "Ti", "Ti", "Ti", "Ti", "Ti", "Ti", "Ti", "Ti", "Ti", "Ti", "Ti", "Ti", "Ti"], "cartesian_positions_angstrom": [[0.285, 4.559, -15.2], [3.791, 4.534, -15.215], [6.435, 9.186, -15.14], [3.257, 9.169, -15.174], [0.551, 9.178, -15.146], [6.727, 4.554, -14.568], [8.294, 2.019, -14.434], [5.095, 6.91, -14.353], [1.896, 6.65, -14.318], [2.043, 2.438, -14.315], [8.323, 7.066, -14.259], [5.147, 2.254, -14.194], [4.516, 9.206, -12.756], [3.924, 4.41, -12.672], [0.017, 4.696, -12.612], [1.222, 9.113, -12.643], [7.382, 9.174, -12.484], [6.685, 6.221, -12.164], [7.096, 2.771, -12.091], [2.267, 6.46, -11.596], [1.816, 2.562, -11.576], [9.009, 7.136, -11.105], [4.555, 2.179, -11.159], [9.016, 0.503, -10.073], [6.056, 8.966, -9.841], [4.612, 4.757, -9.88], [9.077, 4.575, -9.739], [4.614, 2.108, -8.347], [9.301, 7.138, -8.241], [4.737, 6.979, -8.198], [9.2, 2.39, -8.017], [6.822, 2.32, -6.508], [7.022, 6.946, -6.525], [2.359, 2.308, -6.546], [2.371, 6.974, -6.578], [6.959, 4.639, -4.92], [6.959, 9.278, -4.92], [2.32, 4.639, -4.92], [2.32, 9.278, -4.92], [0.0, 0.0, -3.28], [0.0, 4.639, -3.28], [4.639, 0.0, -3.28], [4.639, 4.639, -3.28], [0.0, 2.32, -1.64], [0.0, 6.959, -1.64], [4.639, 2.32, -1.64], [4.639, 6.959, -1.64], [2.32, 6.959, 0.0], [2.32, 2.32, 0.0], [6.959, 6.959, 0.0], [6.959, 2.32, 0.0], [2.32, 9.278, 1.64], [2.32, 4.639, 1.64], [6.959, 9.278, 1.64], [6.959, 4.639, 1.64], [4.639, 4.639, 3.28], [4.639, 0.0, 3.28], [9.278, 4.639, 3.28], [9.278, 0.0, 3.28], [4.639, 6.959, 4.92], [4.639, 2.32, 4.92], [9.278, 6.959, 4.92], [9.278, 2.32, 4.92], [6.951, 2.312, 6.55], [6.951, 6.957, 6.551], [2.331, 2.321, 6.564], [2.331, 6.946, 6.563], [2.392, -0.005, 8.199], [2.391, 4.637, 8.214], [6.871, -0.003, 8.203], [6.88, 4.636, 8.198], [9.264, 0.013, 9.757], [9.251, 4.647, 9.775], [4.691, 4.65, 10.114], [4.662, 0.003, 10.114], [1.837, 6.934, 11.776], [1.867, 2.349, 11.731], [7.524, 2.313, 11.928], [7.509, 6.975, 11.914], [4.639, 2.288, 12.283], [4.629, 6.997, 12.281], [0.231, 0.018, 12.66], [0.298, 4.627, 12.673], [3.285, 4.646, 12.72], [3.117, 0.006, 12.74], [6.358, 4.644, 12.859], [6.358, 0.005, 12.892], [8.945, 2.325, 14.424], [8.969, 6.958, 14.388], [2.735, 6.948, 14.471], [2.721, 2.335, 14.433], [6.01, 2.33, 14.578], [6.014, 6.958, 14.564], [4.48, 0.006, 15.09], [4.501, 4.646, 15.135], [1.335, 9.284, 15.216], [1.303, 4.632, 15.236], [7.59, 4.655, 15.336], [7.6, 9.261, 15.349], [4.346, 6.957, 16.918], [4.265, 2.316, 16.9], [1.13, 6.966, 16.941], [1.171, 2.312, 16.976], [7.454, 6.953, 17.045], [7.465, 2.325, 16.978], [2.843, -0.047, 17.633], [2.84, 4.681, 17.626], [8.977, 0.014, 17.797], [9.019, 4.621, 17.768], [5.917, 0.014, 17.67], [5.922, 4.624, 17.713], [2.738, 6.951, 19.501], [2.769, 2.314, 19.278], [9.008, 6.918, 19.445], [8.798, 2.358, 19.581], [5.789, 6.983, 19.412], [5.836, 2.282, 19.459], [1.27, 0.035, 20.144], [1.35, 4.582, 20.169], [7.448, -0.136, 20.326], [7.338, 4.779, 20.328], [4.274, 0.037, 20.172], [4.352, 4.579, 20.177]]}, "structure_relaxed_in_r2scan": {"lattice_angstrom": [[9.278, 0.0, 0.0], [0.0, 9.278, 0.0], [0.811, 2.393, 36.931]], "species": ["Ti", "Ti", "Ti", "Ti", "Ti", "Ti", "Ti", "Ti", "Ti", "Ti", "Ti", "Ti", "Te", "Ti", "Ti", "Ti", "Ti", "Te", "Te", "Te", "Te", "Ti", "Ti", "Cd", "Cd", "Cd", "Cd", "Te", "Te", "Te", "Te", "Cd", "Cd", "Cd", "Cd", "Te", "Te", "Te", "Te", "Cd", "Cd", "Cd", "Cd", "Te", "Te", "Te", "Te", "Cd", "Cd", "Cd", "Cd", "Te", "Te", "Te", "Te", "Cd", "Cd", "Cd", "Cd", "Te", "Te", "Te", "Te", "Cd", "Cd", "Cd", "Cd", "Te", "Te", "Te", "Te", "Cd", "Cd", "Cd", "Cd", "Te", "Te", "Te", "Te", "Ti", "Ti", "Ti", "Ti", "Ti", "Ti", "Ti", "Ti", "Ti", "Ti", "Ti", "Ti", "Ti", "Ti", "Ti", "Ti", "Ti", "Ti", "Ti", "Ti", "Ti", "Ti", "Ti", "Ti", "Ti", "Ti", "Ti", "Ti", "Ti", "Ti", "Ti", "Ti", "Ti", "Ti", "Ti", "Ti", "Ti", "Ti", "Ti", "Ti", "Ti", "Ti", "Ti", "Ti"], "cartesian_positions_angstrom": [[0.343, 4.581, -15.196], [3.744, 4.547, -15.145], [6.615, 9.212, -15.162], [3.172, 9.231, -15.108], [0.457, 9.16, -14.965], [6.686, 4.579, -14.55], [8.288, 2.148, -14.493], [5.151, 6.942, -14.389], [1.912, 6.698, -14.218], [1.937, 2.395, -14.266], [8.319, 6.955, -14.14], [5.155, 2.237, -14.202], [4.523, 9.216, -12.739], [4.045, 4.418, -12.599], [0.109, 4.685, -12.625], [1.67, 9.2, -12.563], [7.326, 9.148, -12.568], [6.568, 6.197, -12.11], [7.081, 2.783, -12.114], [2.354, 6.507, -11.504], [1.917, 2.617, -11.516], [9.009, 7.183, -11.322], [4.6, 2.114, -11.111], [9.067, 0.489, -10.195], [6.177, 8.909, -9.846], [4.625, 4.691, -9.782], [9.084, 4.691, -9.78], [4.631, 2.064, -8.282], [9.252, 7.203, -8.258], [4.719, 6.996, -8.188], [9.187, 2.412, -8.114], [6.875, 2.318, -6.515], [7.001, 6.944, -6.536], [2.297, 2.312, -6.566], [2.311, 6.971, -6.603], [6.959, 4.639, -4.92], [6.959, 9.278, -4.92], [2.32, 4.639, -4.92], [2.32, 9.278, -4.92], [0.0, 0.0, -3.28], [0.0, 4.639, -3.28], [4.639, 0.0, -3.28], [4.639, 4.639, -3.28], [0.0, 2.32, -1.64], [0.0, 6.959, -1.64], [4.639, 2.32, -1.64], [4.639, 6.959, -1.64], [2.32, 6.959, 0.0], [2.32, 2.32, 0.0], [6.959, 6.959, 0.0], [6.959, 2.32, 0.0], [2.32, 9.278, 1.64], [2.32, 4.639, 1.64], [6.959, 9.278, 1.64], [6.959, 4.639, 1.64], [4.639, 4.639, 3.28], [4.639, 0.0, 3.28], [9.278, 4.639, 3.28], [9.278, 0.0, 3.28], [4.639, 6.959, 4.92], [4.639, 2.32, 4.92], [9.278, 6.959, 4.92], [9.278, 2.32, 4.92], [6.946, 2.321, 6.562], [6.945, 6.957, 6.563], [2.333, 2.317, 6.582], [2.332, 6.962, 6.579], [2.432, -0.002, 8.214], [2.437, 4.642, 8.206], [6.853, 0.001, 8.215], [6.85, 4.638, 8.218], [9.256, -0.001, 9.774], [9.264, 4.64, 9.76], [4.68, 4.642, 10.188], [4.687, -0.001, 10.183], [1.851, 6.965, 11.69], [1.879, 2.315, 11.648], [7.454, 2.324, 11.927], [7.442, 6.956, 11.923], [4.608, 2.326, 12.416], [4.6, 6.956, 12.409], [0.32, 0.013, 12.642], [0.316, 4.628, 12.627], [3.084, 4.64, 12.687], [3.116, 0.001, 12.677], [6.338, 4.639, 12.898], [6.347, 0.001, 12.889], [8.857, 2.33, 14.439], [8.872, 6.952, 14.418], [2.611, 6.968, 14.414], [2.599, 2.315, 14.367], [6.089, 2.31, 14.604], [6.081, 6.97, 14.583], [4.402, 0.004, 15.032], [4.412, 4.635, 15.0], [1.183, 9.298, 15.185], [1.224, 4.62, 15.176], [7.475, 4.662, 15.373], [7.507, 9.257, 15.371], [4.394, 6.939, 16.869], [4.281, 2.337, 16.869], [1.176, 6.969, 16.882], [1.245, 2.313, 16.964], [7.497, 6.966, 17.109], [7.51, 2.306, 17.003], [2.854, -0.068, 17.585], [2.818, 4.698, 17.601], [9.03, 0.015, 17.797], [9.052, 4.623, 17.714], [5.834, 0.048, 17.634], [5.899, 4.596, 17.695], [2.821, 6.958, 19.452], [2.877, 2.302, 19.255], [9.161, 6.886, 19.423], [8.893, 2.399, 19.493], [5.798, 7.019, 19.386], [5.894, 2.252, 19.51], [1.286, 0.086, 20.148], [1.443, 4.506, 20.15], [7.569, -0.144, 20.238], [7.361, 4.832, 20.247], [4.282, 0.034, 20.209], [4.393, 4.606, 20.129]]}}], "notes_on_the_results": {"notes": ["in cells 1 and 2 the two interfaces together are rich in the semiconductor's anions, as the search could choose among a face's endings and add atoms; a real contact with fewer to draw on could have another barrier", "the chemical potentials given are in the middle of the range that the two crystals allow; the search could add or remove atoms at those, as if from a reservoir, and the interface energy includes what that gained; had the two crystals been their only source, with pure elements left over, the same cells would give about 0.4 J/m², or less if those elements reacted in turn", "at electron barriers under 0.12 eV the Fermi level is inside r²SCAN's own conduction band, whose electrons may hold the barrier up", "in 1 of its 2 cells the two crystals have mixed, so the interface isn't abrupt: the barrier there is that of the mixed layer found, and not of the contact's own crystal and face, and the interface energy includes the heat of that reaction, as far as this thin cell and short search let it go", "the calculated gap is 0.2 to 0.4 eV narrower than the measured one"]}, "run_times": ["structure search with the learned potential PET-MAD, 2 runs (123 to 179 atoms): 577 to 876 s each on 16 vCPUs (AMD EPYC).", "r²SCAN relaxation in our DFT code (179 atoms): 361 s on 60 vCPUs (AMD EPYC).", "r²SCAN single point in our DFT code (179 atoms): 1,104 s on 60 vCPUs (AMD EPYC).", "r²SCAN relaxation in our DFT code (123 atoms): 483 s on 16 vCPUs (AMD EPYC).", "r²SCAN single point in our DFT code (123 atoms): 228 s on 60 vCPUs (AMD EPYC)."]}